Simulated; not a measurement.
{"formula": "ZrNb3Zn8", "space_group": "P3m1", "property": "altermagnetism and spin splitting", "method": {"name": "r²SCAN", "program": "dft", "known_error": "Its classing of a given order agreed with a second analysis for all 137 antiferromagnets in our tests, so it is as sure as the calculated order and structure."}, "notes": ["The remaining notes are on the crystal's structure and ground state.", "r²SCAN can give a metal moments that are too large, or that the real one lacks, and can choose the wrong order."], "values": {"is_altermagnet": false, "largest_spin_moment_within_a_sphere_μB": 0.74}, "structure": {"cell": {"a": 5.077, "c": 8.173}, "sites": [["Zr", "1a", 0, 0, 0], ["Nb", "1a", 0, 0, 0.3679], ["Nb", "1b", "1/3", "2/3", 0.5013], ["Nb", "1b", "1/3", "2/3", 0.8591], ["Zn", "1c", "2/3", "1/3", 0.4322], ["Zn", "1c", "2/3", "1/3", 0.9309], ["Zn", "3d", 0.4942, 0.5058, 0.1874], ["Zn", "3d", 0.8386, 0.1614, 0.6778]], "relaxed_in": "r²SCAN", "starting_structure": "a calculated one from the Alexandria database"}, "ground_state": {"method": "r²SCAN", "program": "dft", "energy_above_hull_meV_per_atom": 24, "magnetic_order": "antiferromagnetic"}, "notes_on_the_results": {"notes": ["In the calculated order, spins are parallel out to 5.97 Å, and opposed in all of the Nb3–Zr pairs at 7.61 Å and in none at 7.84 Å. An element's sites are numbered as they come in the structure. The real crystal's pattern can be another.", "It isn't an altermagnet, since a translation takes one spin's atoms to the other's, which makes the two spins' bands the same at every k-point. None of the orders that were searched is one."]}}